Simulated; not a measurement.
{"formula": "Nb4Ir5Sb5", "space_group": "I-4", "property": "electric field gradients and quadrupole couplings", "method": {"name": "r²SCAN", "program": "dft", "known_error": "These runs use's own PAW data, which differ from the ground state's."}, "notes": ["The gradients are for atoms at rest. Vzz is the tensor's principal value of largest size. A coupling is the size of eQVzz/h, for the isotope's tabulated quadrupole moment Q (Stone, IAEA, INDC(NDS)-0833, 2021). A site's number counts its element's sites in the structure's order.", "Spin–orbit coupling is left out, which can move the gradients at and beside Ir and Sb. In our tests it moved some heavy elements' by next to nothing, and Bi's in Bi₂Se₃ by over half."], "caution": "The crystal's structure or ground state is in some doubt; see the notes after the results.", "structure": {"cell": {"a": 9.739, "c": 6.22}, "sites": [["Nb", "8g", 0.0974, 0.1986, 0.2541], ["Ir", "2a", 0, 0, 0], ["Ir", "8g", 0.1084, 0.7144, 0.4763], ["Sb", "2c", 0, 0.5, 0.25], ["Sb", "8g", 0.0892, 0.2182, 0.7573]], "relaxed_in": "r²SCAN", "starting_structure": "a calculated one from the Open Quantum Materials Database"}, "values": {"sites": {"Nb": {"Vzz_1e21_V_per_m2": -0.99, "asymmetry": 0.54, "isotope": "93Nb", "quadrupole_coupling_size_MHz": 7.62, "highest_NQR_line_MHz": 1.24}, "Ir1": {"Vzz_1e21_V_per_m2": -2.55, "asymmetry": 0.0, "Vzz_axis": "along c", "isotope": "191Ir", "quadrupole_coupling_size_MHz": 50.4, "highest_NQR_line_MHz": 25.2}, "Ir2": {"Vzz_1e21_V_per_m2": -2.78, "asymmetry": 0.54, "Vzz_axis": "at 48° to its shortest bond (to Nb)", "isotope": "191Ir", "quadrupole_coupling_size_MHz": 54.9, "highest_NQR_line_MHz": 28.7}, "Sb1": {"Vzz_1e21_V_per_m2": 2.95, "asymmetry": 0.0, "isotope": "121Sb", "quadrupole_coupling_size_MHz": 38.8, "highest_NQR_line_MHz": 11.6}, "Sb2": {"Vzz_1e21_V_per_m2": -9.43, "asymmetry": 0.33, "isotope": "121Sb", "quadrupole_coupling_size_MHz": 124, "highest_NQR_line_MHz": 36.4}}}, "ground_state": {"method": "r²SCAN", "program": "dft", "energy_above_hull_meV_per_atom": 0, "magnetic_order": "none"}, "notes_on_the_results": {"notes": ["By Löwdin's projections in the DFT code, Ir1's d orbitals hold 8.06 electrons, and dxy + dx²−y² − (dxz + dyz)/2 − dz² is −0.01, with z along the axis of Vzz; Ir2's d orbitals hold 8.09 electrons, and dxy + dx²−y² − (dxz + dyz)/2 − dz² is −0.02, with z along the axis of Vzz. These counts move charge from anions to cations, so they compare only between sites with like neighbours, and to about 0.03 electron. A positive imbalance makes Vzz more positive, but uneven p orbitals, which aren't counted, often outweigh it.", "The gradient at Ir1 and Ir2 is less sure than the known error says.", "The remaining notes are on the crystal's structure and ground state.", "Without spin–orbit coupling, a narrow gap in r²SCAN of a compound of Sb, Te, Hg or Tl can be too wide as well as too narrow."]}, "run_times": {"this_property": ["r²SCAN single point with electric field gradients (14 atoms, 160 k-points): 83 s on 4 vCPUs (Intel Xeon).", "r²SCAN single point (14 atoms, 160 k-points): 43 s on 4 vCPUs (AMD EPYC).", "Together these used 8.4 vCPU-minutes."]}}